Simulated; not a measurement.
{"formula": "La3MoO7", "space_group": "P2_12_12_1", "property": "band gap", "method": {"name": "HSE06, without phonons or spin–orbit coupling", "program": "dft", "known_error": "In our one test on a magnet of a 4d or 5d metal HSE06's gap was about 2 eV wider than the measured one, and in 44 magnetic insulators of 3d metals it missed by 0.7 eV on average."}, "notes": ["HSE06's band edges were sought on its k-mesh, at points where the ground state's bands lie at or near their edges, and where its own levels pointed to a narrower gap. So a place that symmetry doesn't fix is usually taken from those bands, and is only rough.", "An atomic sphere holds only a third to three quarters of a 4d or 5d ion's spin.", "Coordinates of k are in the reciprocal axes of the conventional cell.", "The remaining notes are on the crystal's structure and ground state.", "The gap in r²SCAN+U may be too narrow, but a U on Mo or W can also open a gap in a crystal that is really a metal.", "r²SCAN+U can choose the wrong magnetic order, or give one to a crystal that really has none.", "A U can give moments to a compound with one d electron that really has none, as it does the metal SrVO₃, and VO₂, whose ions really pair."], "caution": "Some of these results are doubtful; see the notes after them.", "values": {"band_gap_eV": 1.99, "gap_type": "indirect", "valence_top_at": "near k = (0.31, 0.5, 0.5)", "conduction_bottom_at": "Γ", "least_direct_gap_eV": 2.18, "least_direct_gap_at": "zone-boundary point k = (0, 0, 0.5)", "sizes_of_the_largest_moments_within_atomic_spheres_μB": {"Mo": 0.47}}, "structure": {"cell": {"a": 7.652, "b": 7.738, "c": 11.098}, "sites": [["La", "4a", 0.0294, 0.0093, 0.2462], ["La", "4a", 0.1919, 0.2539, 0.5198], ["La", "4a", 0.2012, 0.2445, 0.9656], ["Mo", "4a", 0.0028, 0.4988, 0.7499], ["O", "4a", 0.0105, 0.7617, 0.3813], ["O", "4a", 0.039, 0.748, 0.118], ["O", "4a", 0.0758, 0.2555, 0.7422], ["O", "4a", 0.1279, 0.5534, 0.6113], ["O", "4a", 0.175, 0.9653, 0.6293], ["O", "4a", 0.1922, 0.5313, 0.8695], ["O", "4a", 0.2112, 0.9623, 0.871]], "relaxed_in": "r²SCAN+U (U = 2.7 eV on Mo)", "starting_structure": "a calculated one from the Materials Project"}, "ground_state": {"method": "r²SCAN+U", "program": "dft", "energy_above_hull_meV_per_atom": 0, "band_gap_eV": 1.66, "magnetic_order": "antiferromagnetic"}, "notes_on_the_results": {"notes": ["HSE06 can hold up moments and open a false gap in a compound of a 4d or 5d metal that is really a metal, as many ruthenates and molybdates are."]}, "run_times": {"this_property": ["HSE06 single point with band energies, 2 runs (44 atoms, 18 k-points, bands at 2 k-points, spin-polarised): 10 to 12 min each on 32 vCPUs (AMD EPYC).", "PBEsol+U single point, 2 runs (44 atoms, 4 k-points, spin-polarised): 77 s to 1.7 min each on 4 vCPUs.", "PBEsol+U search for the lowest filling of the orbitals (44 atoms, 4 k-points, spin-polarised, light settings): 13 min on 4 vCPUs (AMD EPYC).", "Together these used 13 vCPU-hours."]}}